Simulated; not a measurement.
{"formula": "Ca3Mg5Si8O24", "space_group": "P1", "property": "spin–orbit splittings at the band edges", "method": {"name": "r²SCAN with spin–orbit coupling", "program": "dft", "known_error": "In our tests on 11 semiconductors with no atom heavier than tellurium, r²SCAN's split-off energies were typically 5% under the measured ones (in Carrier and Wei, arXiv:cond-mat/0403409), while its gaps are usually too narrow, and its spin splittings have had only one test against measurement (Sakano et al., arXiv:1205.3005)."}, "notes": ["The bands, and so the gap, were made self-consistent with spin–orbit coupling, with no atom moved.", "Coordinates of k are in the reciprocal axes of the conventional cell.", "The remaining notes are on the crystal's structure and ground state.", "The gap in r²SCAN is typically 20 to 30% too narrow, by our tests."], "values": {"r²SCAN_gap_without_the_coupling_eV": 5.72, "r²SCAN_gap_with_the_coupling_eV": 5.72, "valence_top_at": "near k = (0, 0.08, 0.17)", "conduction_bottom_at": "Γ", "valence_spin_splitting_meV": 1, "conduction_spin_splitting_meV": 0, "conduction_spin_splitting_coefficient_α_eV_Å": "under 0.05"}, "structure": {"cell": {"a": 5.255, "b": 6.596, "c": 13.125, "alpha": 90.36, "beta": 100.84, "gamma": 102.18}, "sites": [["Ca", "1a", 0, 0, 0], ["Ca", "1a", 0.2029, 0.396, 0.7029], ["Ca", "1a", 0.5051, 0.9951, 0.5027], ["Mg", "1a", 0.3101, 0.6069, 0.3027], ["Mg", "1a", 0.3942, 0.7872, 0.8988], ["Mg", "1a", 0.7275, 0.4433, 0.2218], ["Mg", "1a", 0.8037, 0.6051, 0.8077], ["Mg", "1a", 0.9042, 0.795, 0.3968], ["Si", "1a", 0.0453, 0.4956, 0.0437], ["Si", "1a", 0.14, 0.8887, 0.6613], ["Si", "1a", 0.2507, 0.0821, 0.2498], ["Si", "1a", 0.4592, 0.3154, 0.9495], ["Si", "1a", 0.5623, 0.5049, 0.5402], ["Si", "1a", 0.6521, 0.8941, 0.1589], ["Si", "1a", 0.7329, 0.0763, 0.7542], ["Si", "1a", 0.968, 0.3162, 0.4473], ["O", "1a", 0.0549, 0.5661, 0.1619], ["O", "1a", 0.0579, 0.6678, 0.9576], ["O", "1a", 0.1139, 0.8055, 0.5447], ["O", "1a", 0.1394, 0.724, 0.7503], ["O", "1a", 0.2394, 0.91, 0.3367], ["O", "1a", 0.2721, 0.3289, 0.5154], ["O", "1a", 0.2771, 0.3613, 0.0363], ["O", "1a", 0.3285, 0.0842, 0.9046], ["O", "1a", 0.4014, 0.3174, 0.2841], ["O", "1a", 0.4103, 0.0166, 0.1612], ["O", "1a", 0.4307, 0.0643, 0.683], ["O", "1a", 0.4685, 0.4935, 0.8664], ["O", "1a", 0.5625, 0.6681, 0.4502], ["O", "1a", 0.5871, 0.5876, 0.6562], ["O", "1a", 0.6243, 0.8076, 0.0436], ["O", "1a", 0.6482, 0.7238, 0.2472], ["O", "1a", 0.7256, 0.8983, 0.8363], ["O", "1a", 0.7607, 0.3194, 0.0158], ["O", "1a", 0.789, 0.3646, 0.5343], ["O", "1a", 0.8382, 0.0837, 0.4072], ["O", "1a", 0.8616, 0.3096, 0.7944], ["O", "1a", 0.914, 0.0304, 0.6663], ["O", "1a", 0.9418, 0.0685, 0.1851], ["O", "1a", 0.976, 0.4917, 0.3625]], "relaxed_in": "r²SCAN", "starting_structure": "a calculated one from the Materials Project"}, "ground_state": {"method": "r²SCAN", "program": "dft", "energy_above_hull_meV_per_atom": 9, "magnetic_order": "none"}, "notes_on_the_results": {"notes": ["Without the coupling, neither edge is a threefold level that lies clear of the other bands, so no split-off energy is given.", "Spins at the valence edge: the band's two branches lie within 1 meV of each other. The edge lies 0.118 Å⁻¹ from Γ, where time reversal makes them meet, and 1.1 meV higher than the band there. That is more than the splitting, so the edge has been moved by something else, and no linear coefficient describes it.", "Spins at the conduction edge: the band's two branches lie within 1 meV of each other. Near Γ they have no splitting that is linear in k, or one with a coefficient under 0.05 eV Å."]}, "run_times": {"this_property": ["r²SCAN+SOC single point with band energies (40 atoms, 24 k-points, with a search for the band edges over many further k-points): 2.9 min on 16 vCPUs (AMD EPYC)."]}}